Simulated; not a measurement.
{"formula": "Y2Ag3ScS6", "space_group": "C2/m", "property": "spin–orbit splittings at the band edges", "method": {"name": "r²SCAN with spin–orbit coupling", "program": "dft", "known_error": "In our tests on 11 semiconductors with no atom heavier than tellurium, r²SCAN's split-off energies were typically 5% under the measured ones (in Carrier and Wei, arXiv:cond-mat/0403409), while its gaps are usually too narrow, and its spin splittings have had only one test against measurement (Sakano et al., arXiv:1205.3005)."}, "notes": ["The bands, and so the gap, were made self-consistent with spin–orbit coupling, with no atom moved.", "The crystal has an inversion, which with time reversal keeps every level twofold, so no band's spins are split.", "Coordinates of k are in the reciprocal axes of the conventional cell.", "The remaining notes are on the crystal's structure and ground state.", "r²SCAN puts Cu's and Ag's filled d levels too high, so such a compound's gap is typically 0.6 to 1.1 eV too narrow, and can close."], "caution": "The crystal's structure or ground state is in some doubt; see the notes after the results.", "values": {"r²SCAN_gap_without_the_coupling_eV": 1.85, "r²SCAN_gap_with_the_coupling_eV": 1.84, "valence_top_at": "zone-boundary point k = (1, 0, −0.5)", "conduction_bottom_at": "zone-boundary point k = (0.5, 0.5, −0.5)", "valence_spin_splitting_meV": 0, "valence_spin_splitting_coefficient_α_eV_Å": 0, "conduction_spin_splitting_meV": 0, "conduction_spin_splitting_coefficient_α_eV_Å": 0}, "structure": {"cell": {"a": 15.655, "b": 3.93, "c": 8.898, "beta": 104.52}, "sites": [["Ag", "2a", 0, 0, 0], ["Ag", "4i", 0.332, 0, 0.706], ["Y", "4i", 0.3379, 0, 0.1757], ["Sc", "2c", 0, 0, 0.5], ["S", "4i", 0.1584, 0, 0.0422], ["S", "4i", 0.1689, 0, 0.6191], ["S", "4i", 0.4871, 0, 0.6903]], "relaxed_in": "r²SCAN", "starting_structure": "a calculated one from the Alexandria database"}, "ground_state": {"method": "r²SCAN", "program": "dft", "energy_above_hull_meV_per_atom": 38, "magnetic_order": "none"}, "notes_on_the_results": {"notes": ["Without the coupling, neither edge is a threefold level that lies clear of the other bands, so no split-off energy is given.", "The remaining notes are on the crystal's structure and ground state.", "The crystal's relaxation moved far from the starting structure."]}, "run_times": {"this_property": ["r²SCAN+SOC single point with band energies (12 atoms, 36 k-points, with a search for the band edges over many further k-points): 13 s on 16 vCPUs (AMD EPYC)."]}}